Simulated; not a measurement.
{"formula": "Ti2Cu3Al3", "space_group": "Pmmm", "property": "Bader charges", "method": {"name": "r²SCAN, with Bader's analysis of the density", "program": "our DFT code", "known_error": "In our tests on over 100 crystals, our DFT code's and VASP's mean charges of an element differed by 0.01 e in the median, and by about 0.3 e at most, in perchlorates, where our DFT code's match a calculation with all the electrons."}, "notes": ["Sites are numbered by element in the order of the structure's list, and are given only where an element's atoms differ by 0.05 e or more.", "A Bader charge is not an oxidation state: in a salt it's usually smaller, and in an alloy it also counts how the atoms share the space.", "Our own script averages the atoms' charges, and gives any maximum of the density on a bond between two like atoms of a non-metal or metalloid to those atoms.", "Electrons between the atoms, as in an electride, count as an atom's unless the density has a maximum there."], "caution": "The crystal's structure or ground state is in some doubt; see the notes after the results.", "values": {"mean_charges_e": {"Ti": 1.14, "Cu": -0.97, "Al": 0.21}, "charges_of_unlike_sites_e": {"Cu1": -0.8, "Cu2": -1.06, "Al1": 0.04, "Al2": 0.45, "Al3": 0.15}, "mean_basin_volumes_Å3": {"Ti": 11.0, "Cu": 16.7, "Al": 13.6}}, "structure": {"cell": {"a": 3.834, "b": 3.909, "c": 7.531}, "sites": [["Ti", "2q", 0, 0, 0.2492], ["Cu", "1b", 0.5, 0, 0], ["Cu", "2t", 0.5, 0.5, 0.2498], ["Al", "1d", 0.5, 0, 0.5], ["Al", "1e", 0, 0.5, 0], ["Al", "1g", 0, 0.5, 0.5]], "relaxed_in": "r²SCAN", "starting_structure": "a calculated one from the Alexandria database"}, "ground_state": {"method": "r²SCAN", "program": "our DFT code", "energy_above_hull_meV_per_atom": 99, "magnetic_order": "antiferromagnetic", "kind_of_order_is_decided_in_this_method": false}, "notes_on_the_results": {"notes": ["The remaining notes are on the crystal's structure and ground state.", "The magnetic order is undecided, since the lowest states are too close to rank with confidence. Only some starts reach its moments, and DFT often gives such a metal moments that the real one lacks, so this one's may not be real."]}, "run_times": {"this_property": ["Our DFT code, r²SCAN single point with Bader charges (8 atoms, 800 k-points, spin-polarised): 64 s on 16 vCPUs (AMD EPYC)."]}}